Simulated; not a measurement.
{"formula": "VCr2Co5", "space_group": "I4/mmm", "property": "plasma frequency and Fermi velocity", "method": {"name": "r²SCAN", "program": "The DFT code and BoltzTraP2 26.3.1", "known_error": "In our tests on 28 metals, its plasma frequencies missed the measured ones by 13% in the median and were mostly too high, most of all in the magnets Fe and FeSn, at 1.7 and 2.6 times the measured."}, "notes": ["BoltzTraP2 interpolated the bands from 304 irreducible k-points. The sums over the Fermi surface are at 300 K, without spin–orbit coupling. The plasma frequency is Drude's, unscreened. All electrons are taken to have one mean free path λ, which isn't calculated. Correlations that make electrons heavier are left out.", "These are the figures of the magnetic order that is given, and can change much with that order.", "The remaining notes are on the crystal's structure and ground state.", "r²SCAN puts the magnetic metals Cr, Fe and Co too low in energy beside many of their compounds, so one that has been made can seem unstable, most of all where that element is among its competing phases.", "r²SCAN can give a metal moments that are too large, or that the real one lacks, and can choose the wrong order."], "caution": "The crystal's structure or ground state is in some doubt; see the notes after the results.", "values": {"plasma_frequency_eV": 2.7, "rms_fermi_velocity_1e5_m_per_s": 2.4, "resistivity_times_mean_free_path_1e-16_ohm_m2": 17.5, "lowest_plasma_frequency_eV": 1.1, "highest_plasma_frequency_eV": 3.21, "resistivity_times_mean_free_path_along_best_axis_1e-16_ohm_m2": 12.6, "resistivity_times_mean_free_path_along_worst_axis_1e-16_ohm_m2": 73.7}, "structure": {"cell": {"a": 3.535, "c": 14.796}, "sites": [["V", "2a", 0, 0, 0], ["Cr", "4e", 0, 0, 0.2531], ["Co", "2b", 0, 0, 0.5], ["Co", "8g", 0, 0.5, 0.1183]], "relaxed_in": "r²SCAN", "starting_structure": "a calculated one from the Alexandria database"}, "ground_state": {"method": "r²SCAN", "program": "dft", "energy_above_hull_meV_per_atom": 124, "magnetic_order": "antiferromagnetic", "kind_of_order_is_decided_in_this_method": false}, "notes_on_the_results": {"notes": ["The plasma frequency is 3.21 eV in the ab plane and 1.10 along c, with a root mean square of 2.70. On their own k-mesh, these sums have 0.56 states per eV and atom at the Fermi level.", "The resistivity times λ is 12.6 × 10⁻¹⁶ Ω m² in the ab plane and 73.7 along c, with a harmonic mean of 17.5.", "The remaining notes are on the crystal's structure and ground state.", "The magnetic order is undecided, since the lowest states are too close to rank with confidence."]}, "run_times": {"this_property": ["r²SCAN single point with band energies, 5 runs (16 atoms, 512 k-points, spin-polarised): from 24 s (bands at 56 k-points) to 98 s (bands at 320 k-points) on 16 vCPUs, summing to 4.8 min.", "BoltzTraP2, band interpolation and Boltzmann transport, 3 runs (16 atoms, 28 bands): from 8 s (56 irreducible k-points) to 10 s (304 irreducible k-points) on 4 vCPUs (AMD EPYC), summing to 27 s.", "Together these used 79 vCPU-minutes."]}}